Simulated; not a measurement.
{"formula": "ZrAuIn", "space_group": "F-43m", "property": "point defect", "of": {"defect": "Au vacancy"}, "method": {"name": "r²SCAN supercell at one k-point, searched from several starting structures in PBEsol, corrected for its size, and set against HSE06's band edges", "program": "VASP 6.6.1, with our DFT code for the band edges and the permittivity, and pydefect 0.10.1 for the correction"}, "notes": ["Charges from +3 to −1 were calculated, in a supercell of 48 atoms whose images lie 11.2 Å apart. There, at one mean-value k-point, away from Γ, VASP relaxed twelve defect structures with PBEsol, and then, with r²SCAN, the best at each charge that the defect held. A relaxation stops, often at its first step in the second functional, once it is predicted to gain under 4 meV more in the first or 8 meV in the second, and that gain is counted. One that runs out of steps may have up to 50 meV left. The size correction (after Kumagai and Oba) uses a static permittivity of 24.", "The remaining notes are on the crystal's structure and ground state.", "In an intermetallic compound, boride, carbide or silicide of a transition metal, the gap in r²SCAN can be too wide as well as too narrow.", "With spin–orbit coupling a gap in r²SCAN is usually too narrow, so it needn't be nearer the real one than the gap without."], "caution": "Some of these results are doubtful; see the notes after them.", "values": {"host_band_gap_eV": 0.68, "stable_charges": [0, -1], "transition_levels": [{"charges": "0/-1", "above_valence_band_eV": 0.05, "below_conduction_band_eV": 0.63, "kind": "shallow acceptor"}], "formation_energy_with_fermi_level_at_valence_band_top_eV": {"0": 2.58, "-1": 2.63}, "formation_energy_with_fermi_level_in_mid_gap_eV": 2.29, "growth_for_these_energies": {"favours_the_defect": "most", "chemical_potentials_from_elements_at_0_K_eV": {"Au": -0.98}, "in_equilibrium_with": ["solid ZrIn from the Materials Project"]}, "opposite_growth": {"chemical_potentials_from_elements_at_0_K_eV": {"Au": -0.35}, "in_equilibrium_with": ["solid AuIn₂ from the Materials Project", "solid ZrAu₂ from the Materials Project"], "adds_to_formation_energy_eV": 0.63}}, "structure": {"cell": {"a": 6.467}, "sites": [["Zr", "4a", 0, 0, 0], ["Au", "4c", 0.25, 0.25, 0.25], ["In", "4b", 0.5, 0.5, 0.5]], "relaxed_in": "r²SCAN", "starting_structure": "a calculated one from the Materials Project"}, "ground_state": {"method": "r²SCAN", "program": "our DFT code", "energy_above_hull_meV_per_atom": 0, "magnetic_order": "none"}, "notes_on_the_results": {"notes": ["Aligned by the mean electrostatic potential, HSE06's valence-band top lies 0.16 eV below r²SCAN's, and its conduction-band bottom 0.07 eV below r²SCAN's, whose gap is 0.59 eV with the supercell's settings. These values leave out spin–orbit coupling, which narrows the ground state's gap by 0.12 eV. Unless it is said below, a deep level stays put while those edges move, so its depth changes by that edge's shift.", "The level (0/−1) is shallow: no deeper state of its hole was found by a search that began in PBEsol, and a hydrogen-like model with a calculated band mass of 2.2 free-electron masses binds it by roughly 0.053 eV.", "At a charge of −1, its 4 nearest Zr (at first 2.80 Å away) move about 0.15 Å inwards, and its 4 nearest In (at first 2.80 Å away) move about 0.1 Å inwards.", "These further numbers aren't settled. A state at a charge of 0 isn't counted, since some of the charge is in a band. If it is counted, then by r²SCAN's own states, at +3, +2, +1, 0 and −1, (0/−1) lies 0.09 eV above the valence-band top. A carrier in a wide orbital is counted from its band edge there, and moves with it from r²SCAN to HSE06. The energy of so spread a hole depends on the cell. At its one k-point, the perfect crystal's highest filled level lies 0.14 eV below the valence-band top.", "With the Fermi level at the valence-band top, the formation energy is 2.77 eV at a charge of +2. By these runs that charge is never stable, and in a larger cell the defect may not keep it."], "on_the_method": {"known_error": "This sort of defect wasn't checked systematically, but donors' levels deeper than 0.1 eV were 0.4 eV from measured ones on average, and anion vacancies' 0.6 eV; formation energies were 0.5 eV off for Schottky and Frenkel pairs, nearly all in halides, and a like calculation of neutral oxygen vacancies was 0.8 eV off."}}, "run_times": {"this_property": ["Our DFT code, r²SCAN single point (3 atoms, 5×5×5 k-mesh): 4 s on 4 vCPUs (AMD EPYC).", "Our DFT code, HSE06 single point with band energies (3 atoms, 6×6×6 k-mesh, bands at 1 k-point): 14 s on 16 vCPUs (AMD EPYC).", "Our DFT code, r²SCAN single point with band energies (3 atoms, 7×7×7 k-mesh, bands at 4 k-points): 5 s on 4 vCPUs (AMD EPYC).", "Our DFT code, r²SCAN DFPT Γ-point phonons, permittivity and Born charges with their ground state (3 atoms, 8×8×8 k-mesh, further k-points of its own for the field's response): 15 s on 4 vCPUs (Intel Xeon 6975P-C).", "pydefect, finite-size charge corrections, 15 runs: 1 to 3 s each on 4 vCPUs, summing to 30 s.", "Its runs, timed or not, include those on the perfect crystal, and any on an element, but not those behind its hull of competing phases."]}}